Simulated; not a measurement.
{"fragment": "SiCl4", "formula": "SiCl4", "covered_by": "I*, 7 in the cell, or 5.6 a nm²", "face": "tetragonal MoSi₂(112)", "about": "Part of a network of reactions for the thermal atomic layer deposition of MoSi2 on itself. The slab was cut from the crystal at rev-vdW-DF2's lattice (a = 3.215, c = 7.867 Å), and is 8.3 Å thick, with its lowest 57% of atoms held and Si outermost. In rev-vdW-DF2 it had the lowest surface energy of 19 endings of 9 low-index faces that aren't polar, each in its smallest cell, at chemical potentials midway between those of the film's equilibria with its two neighbouring solids. In rev-vdW-DF2's tests of this slab with Cl, CO and an adatom, a finer k-mesh than the energies' moved an energy of adsorption by up to 0.02 eV (1.8%), a wider cell (where the site was the same) by 0.03 eV (2.3%), and more held layers by 0.09 eV (7.4%), where the percentages are of those energies' mean size. Its outer atoms shift off their symmetric places, in patterns that lie within 0.02 eV a cell of one another. The film is taken to be this form of the crystal, though it may grow in another, or be amorphous.", "method": "Plane-wave PAW DFT in our DFT code. rev-vdW-DF2 made the structures and vibrations, from starts that learned potentials proposed, and r²SCAN+rVV10, optB88-vdW and RPBE are single points on those structures. optB88-vdW is close kin to rev-vdW-DF2, so their agreement shows little. RPBE has no dispersion, so it binds large fragments too weakly, to the slab and to each other. A star marks what is adsorbed. Energies are electronic, with no zero-point energy unless they say so. PET-MAD ran with D3 dispersion. The slab is Mo24Si60, with its lowest 48 atoms held, in a cell of 1.24 nm² by 30 Å, with a dipole correction. Its k-mesh is 2×2 shifted for structures and 3×3 for energies, which are extrapolated from a Gaussian smearing of 0.2 eV. Each energy had a search for lower electronic states. rev-vdW-DF2's also tested for a magnet, and the other methods have spin only where it found one. In a bond or a structure the slab's atoms are marked (s) and the layer's (l), and z is from the slab's highest atom under the layer alone. Atoms count as bonded within 1.22 times the sum of their covalent radii plus 0.1 Å, and hollows of different stacking aren't told apart. Wavenumbers are with the slab held still, so by the reduced mass the stretch of a bond to one of its atoms is too low, by up to about half where that atom is much the lighter. The layer is held still too, so the stretch of a heavy atom's bond to one of its light atoms can be several times too low. The layer's copies are spectators, and whatever the equation names is added to them. Every structure has that same count, which stay whole on the slab but are arranged anew, and its energy is taken against the layer alone, as its own search arranged it, which needn't be the lowest way. What is added can squeeze the spectators into the rest of a small cell, which can cost more than on a wide face at this coverage. Only a metal atom that is added, bare or in a complex, may bond to spectators, and not if one of its ligands is their like. Any other bond to one counts as another species, and so as another step. Whether such a layer would form, or last at a process's temperature, isn't tested here.", "the_layer_alone_in_rev-vdW-DF2": {"copies_by_their_bonds": {"I to 1 Si": 6, "I to 1 Mo and 2 Si": 1}, "it_rebuilds_the_face": "It moves atoms of the slab by up to about 1.0 Å."}, "known_errors": ["Against 9 binding energies of H, O and small molecules on Ru, Rh and Ir, derived from measurements, the mean absolute error was 0.33 eV (29% of the mean size) in rev-vdW-DF2, 0.49 (43%) in r²SCAN+rVV10, 0.33 (29%) in optB88-vdW and 0.29 (25%) in RPBE. In rev-vdW-DF2, all of them were too strong. RPBE's error is mostly that of NH₃ and two alkanes, which it binds too weakly or not at all. In rev-vdW-DF2, 7 differences between them of over 0.2 eV (0.61 on average) were 25% off, and 100% had the right sign. So rev-vdW-DF2 missed our pass mark (0.2 eV and 25%, with differences under 50% off and 85% right in sign). Trends between faces are barely tested. No measured case had a halogen, a precursor or a large ligand, or was on Mo or a compound.", "That check is of clean faces. Among spectators only two values were checked, water's binding among O on Ru and CO's barrier to burning among O on Rh (with 0.44 of a layer, against the measured 0.5), and the mean absolute error was 0.18 eV (20% of the mean size) in rev-vdW-DF2, 0.33 (37%) in r²SCAN+rVV10, 0.18 (21%) in optB88-vdW and 0.27 (30%) in RPBE. These are too few for a pass.", "A lower arrangement may exist. A fragment that is no step's reactant has seldom had such a start.", "Of 161 random states and tops on covered faces, a search twice as long from another seed found one lower by over 0.1 eV for 29 (18%), by 1.12 eV at most, and only a higher one for 25. It found one for 1 of the 2 that had none.", "In 14 random cases with no spin in the narrower cells, VASP's r²SCAN+rVV10 gave the saddles' heights over their two ends within 0.008 eV of this program's on average (1.0% of their mean size), and 0.04 eV at worst."], "search": "The learned potential PET-MAD relaxed 112 starts, and then 64 changes to the lowest. The starts brought the free molecule down onto the layer or into a hole in it, or took its poses from the clean face, so a lower form may lie behind a barrier. Some were set aside, as one of the slab's atoms left its site (11 starts). Another learned potential relaxed the lowest again. DFT relaxed 6 of the proposed structures.", "reaction": "SiCl4(g) → SiCl4*", "its_energy_eV": {"covered": {"rev-vdW-DF2": -0.3, "r²SCAN+rVV10": -0.34, "optB88-vdW": -0.42, "RPBE": 0.18, "range": "0.60 eV, 194% of their mean size (0.12 eV without RPBE)", "signs": "differ, but only by RPBE's"}, "clean": {"rev-vdW-DF2": -0.41, "r²SCAN+rVV10": -0.42, "optB88-vdW": -0.52, "RPBE": 0.23}}, "rise_from_the_clean_face_eV": {"rev-vdW-DF2": 0.11, "r²SCAN+rVV10": 0.08, "optB88-vdW": 0.09, "RPBE": -0.05, "range": "0.16 eV, of values near zero (0.03 eV without RPBE)", "signs": "differ, but only by RPBE's"}, "in_rev-vdW-DF2": {"bonded": "it lies clear of the slab", "bonded_on_the_clean_face": "no bond to the slab", "bonds_to_the_slab_Å": "none, and the nearest contact is 5.30 Å", "own_bonds_Å": {"Cl1–Si2": 2.04, "Si2–Cl3": 2.04, "Si2–Cl4": 2.04, "Si2–Cl5": 2.03}, "bader_charge_e": -0.02, "bader_charges_e": {"Cl1": -0.72, "Si2": 2.87, "Cl3": -0.72, "Cl4": -0.72, "Cl5": -0.73}, "work_function_eV": {"the_layer_alone": 5.22, "with_it": 5.21}, "wavenumbers_cm-1": "11 18 19 26 33 38 139 140 206 207 208 395 580 585 593", "to_the_nearest_spectators_Å": ["Cl5–I(l) 3.95", "Cl4–I(l) 3.95", "Cl3–I(l) 3.98"], "structure_Å": "Cl1 0.00 0.00 7.69; Si2 0.92 0.12 5.88; Cl3 2.39 -1.29 5.78; Cl4 1.75 1.97 5.66; Cl5 -0.45 -0.19 4.41; I(l) -3.64 0.75 2.28; I(l) 0.22 3.16 2.22; I(l) 1.51 -3.14 2.37"}, "doubts": ["Some of these results are doubtful; see the notes after them."], "notes_on_the_results": {"doubts": ["SiCl4*, with the layer, moves an atom of the slab by about 0.98 Å, so it doesn't simply lie on the face as that was cut."]}, "run_times": ["a search for a fragment's layers with the learned potential PET-MAD (102 atoms): 2,400 s on 16 vCPUs (AMD EPYC).", "anneals by molecular dynamics, and relaxations with a learned potential, and not DFT (91 atoms): 99 s on one shared H100.", "relaxations with a learned potential, and not DFT, 2 runs (91 to 96 atoms): 2 s each on one shared H100.", "rev-vdW-DF2 relaxation of a slab in our DFT code, 10 runs (91 to 96 atoms): 82 to 457 s each on 16 vCPUs (AMD EPYC, Intel Xeon).", "rev-vdW-DF2 single point on a slab in our DFT code, with a search for lower electronic states, 4 runs (91 to 96 atoms): 71 to 595 s each on 16 vCPUs (AMD EPYC, Intel Xeon).", "a search for a fragment's poses with the learned potential PET-MAD (89 atoms): 481 s on 16 vCPUs (AMD EPYC).", "a search for a fragment's poses among spectators with the learned potential PET-MAD (96 atoms): 880 s on 16 vCPUs (Intel Xeon).", "r²SCAN+rVV10 single point on a slab in our DFT code, with a search for lower electronic states, 2 runs (91 to 96 atoms): 208 to 212 s each on 16 vCPUs (Intel Xeon).", "optB88-vdW single point on a slab in our DFT code, with a search for lower electronic states, 2 runs (91 to 96 atoms): 75 to 146 s each on 16 vCPUs (AMD EPYC, Intel Xeon).", "RPBE single point on a slab in our DFT code, with a search for lower electronic states, 2 runs (91 to 96 atoms): 47 to 129 s each on 16 vCPUs (AMD EPYC, Intel Xeon).", "rev-vdW-DF2 force constants of an adsorbate by finite differences in our DFT code (96 atoms): 1,034 s on 16 vCPUs (Intel Xeon)."]}